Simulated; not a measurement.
{"material": "amorphous SiO₂/largely crystalline HfO₂ with an oxide layer of 50% Ra and 50% Zr", "family": "dipole layers between amorphous silica and largely crystalline hafnia", "design": {"dopant": "Zr", "codopant": "Ra", "share": 50}, "added_cations_1e14_per_cm2": {"Ra": 3.63, "Zr": 3.63}, "method": "Learned potentials made this structure. NEP89 quenched the two films, and PET-MAD relaxed them, and then, with every mass set to 25 u, melted the middle of the stack at 5000 K, held it at 3200 K for 4.5 ps, cooled it to 1400 K in 9 ps and then to 100 K, and relaxed it. r²SCAN at 500 eV (PAW, Γ point, dipole correction) then relaxed it for up to 12 steps, towards 0.12 eV/Å. Atoms tagged 0 stayed where the potentials put them, and those tagged 2 moved as one body. The undoped stacks' and crystalline oxides' values were calculated beforehand in the DFT code, with the same PAW files. A threshold shift is the vacuum step of a blank, which is the same stack with a layer of HfO₂, less this stack's.", "check_against_measurements": "This method missed its check: for six elements, differences between mean shifts were 0.32 V off, where 0.25 was allowed and predicting no change gives 0.44. That supports a large change's direction, and not its size. The other quantities are unchecked. No measured shift was compared for Ra. No measured shift was compared for Zr.", "limits": "There is no silicon channel, gate metal or fixed charge, and the layer was put at the interface by hand. The potentials have no explicit long-range electrostatics. PET-MAD's energies favour large dipoles more than r²SCAN's do, so it probably exaggerates differences between layers. The slab's free faces can set its gap. The melt's height is fixed by an assumed volume for each oxide, which the added thickness mostly repeats.", "note": "This is one small glass. Its step scatters from glass to glass by 0.6 to 1.2 V, depending on the layer, so only the mean of many is a prediction. A state's shares are as the DFT code divides it among the atoms, and another division would give other shares.", "zero_of_the_shifts": "The blank only adds HfO₂ to HfO₂, which should shift nothing, yet its vacuum step lies 0.26 ± 0.05 V from that of the stack with no layer, for an unknown cause. So the zero of these shifts is unsure by about that much, and those from the blank were mostly more negative than the measured ones.", "threshold_shift_of_all_cells_V": {"mean": -0.737, "standard_error": 0.071, "cells": 128, "mean_from_the_stack_with_no_layer": -0.472}, "r2SCAN": {"vacuum_step_hafnia_less_silica_eV": -1.839, "slab_gap_eV": 3.624, "highest_filled_state_shares": {"O": 0.93, "Si": 0.05, "Hf": 0.0, "Zr": 0.0, "Ra": 0.02}, "lowest_empty_state_shares": {"O": 0.4, "Si": 0.0, "Hf": 0.6, "Zr": 0.0, "Ra": 0.0}, "threshold_shift_V": 0.416, "largest_force_left_eV_per_angstrom": 0.991, "dopants": {"Ra": {"effective_coordination_number": 6.09, "oxygen_bond_angstrom": 2.815, "share_of_its_oxygens_on_Si": 0.55, "share_of_its_oxygens_on_Hf": 0.45}, "Zr": {"effective_coordination_number": 4.33, "oxygen_bond_angstrom": 2.017, "share_of_its_oxygens_on_Si": 0.44, "share_of_its_oxygens_on_Hf": 0.44}}, "Si_O_Si_bridges": 42, "oxygens_on_one_Si": 12, "O_O_bonds": 0}, "structure_from_the_learned_potentials": {"cell_angstrom": [10.5, 10.5, 29.0], "elements": "O O Si O O O O O O Si Si O Si Si Si O O O Si O O O Si O O O Si Si O O Si O O O Si O Si O O Si O O O O O Si O Si O Si Si O O Si Si Si O O O O O Si O O O O Si Si O O O O Hf Hf O Hf O O Hf O Hf O O Hf Hf O Hf O Hf O O O O O O Hf O O O O O Hf O Hf O O Hf Hf O O Hf O O O O O O O O O Hf O O O O Hf O O Hf Hf Hf O O Hf O Hf Hf O O O O O Hf O O O O Zr Ra O O O Zr O Zr Ra O O Ra O O O Ra Zr", "tags": "10000100011111010100010000011110100100011101110110011100100100010010101011121212111122212122221111112211112121212221212212112212111122222222112211111111111111111111", "positions_angstrom": [[5.307, 4.421, 10.076], [2.27, 1.735, 8.29], [4.449, 5.534, 6.093], [8.019, 7.15, 5.1], [8.524, 3.012, 6.324], [0.698, 7.418, 10.518], [5.318, 6.712, 5.352], [0.569, 9.319, 8.54], [6.514, 10.289, 7.59], [2.985, 0.798, 9.406], [4.152, 10.273, 16.634], [5.878, 8.793, 9.634], [0.821, 1.072, 11.602], [3.994, 9.532, 13.711], [6.81, 8.898, 8.408], [0.021, 10.243, 11.957], [5.598, 1.404, 5.727], [8.36, 9.027, 9.016], [6.651, 0.181, 5.992], [6.735, 7.722, 7.298], [9.37, 0.597, 7.744], [1.449, 1.628, 13.018], [8.494, 4.187, 7.437], [1.124, 5.967, 8.216], [9.398, 8.479, 6.791], [2.342, 7.92, 7.069], [1.857, 1.486, 6.702], [9.725, 3.46, 10.105], [4.432, 1.153, 9.998], [2.027, 6.664, 12.879], [7.392, 2.687, 12.103], [7.057, 4.287, 8.137], [3.932, 2.322, 12.271], [2.818, 5.676, 5.999], [5.484, 4.293, 8.482], [2.385, 9.339, 13.537], [4.62, 2.615, 6.225], [8.17, 0.663, 5.555], [8.886, 5.684, 7.021], [2.589, 5.364, 12.144], [6.13, 7.251, 16.286], [4.194, 5.268, 12.267], [1.88, 10.378, 6.47], [4.649, 8.036, 13.743], [0.164, 2.274, 10.691], [0.927, 5.974, 9.849], [4.791, 5.529, 7.688], [2.69, 2.65, 13.267], [4.573, 10.275, 12.355], [1.972, 9.331, 7.704], [1.638, 6.504, 6.749], [8.325, 3.219, 10.88], [4.572, 10.302, 15.041], [5.652, 5.037, 11.568], [9.27, 1.555, 6.42], [6.573, 7.714, 5.678], [2.323, 5.411, 10.522], [0.367, 1.914, 6.143], [4.869, 4.063, 5.493], [6.409, 1.514, 11.591], [4.868, 2.918, 7.827], [9.285, 6.987, 6.139], [3.149, 9.836, 8.696], [6.462, 3.967, 12.498], [9.59, 3.572, 8.465], [6.321, 9.27, 5.206], [4.842, 1.192, 11.572], [9.541, 9.507, 8.047], [2.09, 0.562, 10.698], [3.066, 2.214, 5.905], [10.294, 4.952, 10.438], [0.346, 6.641, 5.747], [4.628, 4.23, 19.762], [7.993, 4.453, 19.794], [9.919, 8.505, 19.97], [2.889, 0.764, 22.363], [4.864, 7.836, 18.964], [8.138, 9.856, 21.884], [4.513, 9.645, 19.759], [6.387, 7.451, 23.897], [9.754, 1.59, 18.215], [8.107, 0.348, 18.166], [9.827, 5.481, 20.228], [6.458, 1.721, 18.481], [9.888, 6.012, 22.374], [2.884, 4.638, 23.848], [8.142, 3.347, 23.47], [6.38, 5.701, 20.189], [4.64, 8.599, 23.468], [7.734, 8.088, 18.798], [1.14, 7.128, 22.082], [4.637, 1.883, 22.077], [4.639, 7.13, 22.079], [2.886, 9.888, 23.831], [9.72, 7.329, 16.506], [8.241, 9.688, 19.817], [2.961, 0.558, 20.042], [1.083, 8.372, 18.137], [9.84, 0.582, 20.187], [1.007, 5.905, 18.312], [9.887, 7.45, 23.897], [2.889, 6.011, 22.374], [5.236, 10.465, 17.886], [1.261, 4.625, 19.818], [4.573, 2.55, 18.426], [2.56, 3.652, 17.254], [6.388, 6.014, 22.371], [2.478, 2.024, 18.48], [9.892, 2.198, 23.891], [4.958, 5.137, 17.963], [8.139, 8.602, 23.469], [2.741, 6.51, 16.425], [8.143, 4.606, 21.891], [1.143, 1.882, 22.072], [1.134, 9.854, 21.884], [6.355, 0.258, 20.174], [6.391, 9.894, 23.84], [2.769, 8.575, 19.99], [4.644, 9.855, 21.885], [9.893, 4.64, 23.848], [1.094, 9.674, 19.732], [2.888, 2.194, 23.897], [6.369, 3.118, 20.038], [3.482, 8.821, 16.879], [4.634, 4.604, 21.891], [4.638, 3.347, 23.472], [8.155, 5.632, 18.18], [6.389, 4.641, 23.842], [2.75, 7.225, 18.361], [6.356, 6.71, 18.193], [9.739, 7.066, 18.401], [2.984, 5.832, 20.061], [8.137, 7.131, 22.08], [9.89, 0.763, 22.364], [6.388, 2.2, 23.893], [1.139, 8.598, 23.468], [6.388, 0.765, 22.365], [2.891, 7.448, 23.9], [9.888, 9.892, 23.839], [8.14, 1.882, 22.077], [6.315, 2.43, 16.452], [2.827, 3.297, 20.087], [1.141, 3.346, 23.47], [1.139, 4.602, 21.889], [8.104, 2.183, 13.449], [9.674, 1.758, 16.216], [8.642, 4.471, 15.188], [4.388, 6.877, 15.419], [7.748, 6.649, 13.976], [6.38, 6.435, 11.607], [1.009, 0.519, 18.17], [1.964, 4.067, 12.869], [4.34, 3.441, 16.328], [3.192, 1.049, 16.808], [8.102, 2.692, 15.376], [4.18, 7.863, 10.751], [0.537, 3.009, 18.87], [4.826, 4.993, 15.159], [0.558, 9.488, 15.689], [8.242, 2.917, 18.46], [3.229, 2.762, 14.755], [10.028, 7.896, 13.605], [0.774, 4.968, 15.643], [0.815, 8.364, 12.328]]}, "structure_after_r2SCAN": {"cell_angstrom": [10.5, 10.5, 29.0], "elements": "O O Si O O O O O O Si Si O Si Si Si O O O Si O O O Si O O O Si Si O O Si O O O Si O Si O O Si O O O O O Si O Si O Si Si O O Si Si Si O O O O O Si O O O O Si Si O O O O Hf Hf O Hf O O Hf O Hf O O Hf Hf O Hf O Hf O O O O O O Hf O O O O O Hf O Hf O O Hf Hf O O Hf O O O O O O O O O Hf O O O O Hf O O Hf Hf Hf O O Hf O Hf Hf O O O O O Hf O O O O Zr Ra O O O Zr O Zr Ra O O Ra O O O Ra Zr", "tags": "10000100011111010100010000011110100100011101110110011100100100010010101011121212111122212122221111112211112121212221212212112212111122222222112211111111111111111111", "positions_angstrom": [[5.316, 4.441, 10.075], [2.27, 1.735, 8.29], [4.449, 5.534, 6.093], [8.019, 7.15, 5.1], [8.524, 3.012, 6.324], [0.659, 7.447, 10.531], [5.318, 6.712, 5.352], [0.569, 9.319, 8.54], [6.514, 10.289, 7.59], [2.946, 0.787, 9.39], [3.393, 10.772, 16.594], [5.859, 8.775, 9.612], [0.737, 1.084, 11.54], [3.724, 9.812, 13.676], [6.81, 8.898, 8.408], [-0.103, 10.29, 11.957], [5.598, 1.404, 5.727], [8.361, 9.03, 9.014], [6.651, 0.181, 5.992], [6.735, 7.722, 7.298], [9.37, 0.597, 7.744], [1.39, 1.717, 12.903], [8.494, 4.187, 7.437], [1.124, 5.967, 8.216], [9.398, 8.479, 6.791], [2.342, 7.92, 7.069], [1.857, 1.486, 6.702], [9.684, 3.497, 10.09], [4.399, 1.142, 9.933], [2.088, 6.784, 12.962], [7.306, 2.827, 12.065], [7.057, 4.287, 8.137], [3.708, 2.651, 11.888], [2.818, 5.676, 5.999], [5.484, 4.293, 8.482], [2.146, 9.44, 13.543], [4.62, 2.615, 6.225], [8.17, 0.663, 5.555], [8.886, 5.684, 7.021], [2.578, 5.464, 12.152], [5.126, 7.637, 16.068], [4.172, 5.413, 12.238], [1.88, 10.378, 6.47], [4.496, 8.392, 13.534], [0.089, 2.268, 10.639], [0.908, 6.006, 9.848], [4.791, 5.529, 7.688], [2.604, 2.787, 13.08], [4.314, 10.684, 12.441], [1.972, 9.331, 7.704], [1.638, 6.504, 6.749], [8.271, 3.309, 10.858], [4.066, 10.453, 15.133], [5.632, 5.17, 11.527], [9.27, 1.555, 6.42], [6.573, 7.714, 5.678], [2.317, 5.518, 10.541], [0.367, 1.914, 6.143], [4.869, 4.063, 5.493], [6.279, 1.692, 11.551], [4.868, 2.918, 7.827], [9.285, 6.987, 6.139], [3.149, 9.836, 8.696], [6.383, 4.096, 12.508], [9.59, 3.572, 8.465], [6.321, 9.27, 5.206], [4.709, 1.442, 11.482], [9.541, 9.507, 8.047], [1.988, 0.527, 10.658], [3.066, 2.214, 5.905], [10.305, 4.959, 10.428], [0.346, 6.641, 5.747], [3.782, 4.727, 19.572], [7.125, 5.029, 19.608], [9.013, 9.007, 19.752], [2.001, 1.257, 22.166], [3.975, 8.29, 18.805], [7.25, 10.349, 21.687], [3.603, 10.121, 19.555], [5.499, 7.944, 23.7], [8.948, 2.096, 18.075], [7.284, 0.868, 18.009], [8.965, 5.998, 20.051], [5.678, 2.232, 18.383], [9.0, 6.505, 22.177], [1.996, 5.131, 23.651], [7.254, 3.84, 23.273], [5.481, 6.231, 20.015], [3.752, 9.092, 23.271], [6.797, 8.594, 18.613], [0.252, 7.621, 21.885], [3.749, 2.376, 21.88], [3.751, 7.623, 21.882], [1.998, 10.381, 23.634], [8.681, 8.18, 16.323], [7.346, 10.168, 19.616], [2.077, 1.05, 19.86], [0.158, 8.835, 17.979], [9.004, 1.068, 20.016], [0.109, 6.378, 18.004], [8.999, 7.943, 23.7], [2.0, 6.504, 22.177], [4.49, 10.983, 17.795], [0.363, 5.168, 19.579], [3.756, 3.014, 18.285], [1.794, 4.032, 16.833], [5.499, 6.507, 22.174], [1.65, 2.536, 18.242], [9.004, 2.69, 23.694], [4.142, 5.558, 17.776], [7.25, 9.095, 23.272], [1.998, 7.217, 16.145], [7.255, 5.099, 21.694], [0.254, 2.375, 21.875], [0.246, 10.347, 21.687], [5.493, 0.763, 20.039], [5.502, 10.387, 23.643], [1.872, 9.049, 19.851], [3.756, 10.348, 21.688], [9.005, 5.133, 23.651], [0.227, 10.156, 19.531], [2.0, 2.687, 23.7], [5.513, 3.664, 19.891], [2.434, 9.591, 17.156], [3.746, 5.097, 21.694], [3.75, 3.84, 23.275], [7.273, 6.154, 17.962], [5.501, 5.134, 23.645], [1.872, 7.756, 18.135], [5.442, 7.201, 17.95], [8.846, 7.645, 18.118], [2.073, 6.345, 19.86], [7.249, 7.624, 21.883], [9.002, 1.256, 22.167], [5.5, 2.693, 23.696], [0.25, 9.091, 23.272], [5.5, 1.258, 22.168], [2.003, 7.941, 23.703], [9.0, 10.385, 23.642], [7.252, 2.375, 21.88], [5.685, 2.931, 16.401], [1.954, 3.836, 19.81], [0.253, 3.84, 23.273], [0.25, 5.096, 21.692], [7.984, 2.324, 13.424], [8.912, 2.334, 16.105], [7.974, 4.972, 14.993], [3.564, 7.111, 14.925], [7.207, 7.403, 14.012], [6.329, 6.571, 11.517], [0.201, 1.008, 17.954], [1.837, 4.224, 12.88], [3.66, 3.727, 16.173], [2.511, 1.62, 16.56], [7.412, 3.208, 15.174], [4.046, 8.012, 10.759], [-0.24, 3.524, 18.613], [4.002, 5.262, 14.952], [0.018, 10.075, 15.526], [7.494, 3.403, 18.494], [3.351, 2.711, 14.459], [9.937, 7.862, 13.609], [0.099, 5.482, 15.259], [0.673, 8.416, 12.343]]}, "run_times": ["melt and quench of 2 cells with the learned potential PET-MAD, 64 runs (164 atoms): 1,951 to 5,797 s each on 4 vCPUs (AMD EPYC, Intel Xeon).", "r²SCAN relaxation, 128 runs (164 atoms): 260 to 1,866 s each on 16 vCPUs (AMD EPYC, Intel Xeon).", "HSE06 single point, 4 runs (164 atoms): 632 to 1,075 s each on 16 vCPUs (AMD EPYC, Intel Xeon)."]}